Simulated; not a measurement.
{"fragment": "cyclo[CCCHCHCH]", "formula": "C5H3", "face": "TaSi₂(10-12)", "about": "Part of a network of reactions for the thermal atomic layer deposition of TaSi2 on itself. The slab was cut from the crystal at rev-vdW-DF2's lattice (a = 4.800, c = 6.586 Å), and is 7.6 Å thick, with its lowest 52% of atoms held and Si outermost. In rev-vdW-DF2 it had the lowest surface energy of 24 endings of 6 low-index faces that aren't polar, each in its smallest cell, at chemical potentials midway between those of the film's equilibria with its two neighbouring solids. In rev-vdW-DF2's tests of this slab with Cl, CO and an adatom, a finer k-mesh than the energies' moved an energy of adsorption by up to 0.009 eV (0.6%), a wider cell (where the site was the same) by 0.01 eV (0.7%), and more held layers by 0.06 eV (3.8%), where the percentages are of those energies' mean size.", "method": "Plane-wave PAW DFT. rev-vdW-DF2 made the structures and vibrations, from starts that learned potentials proposed, and r²SCAN+rVV10, optB88-vdW and RPBE are single points on those structures. optB88-vdW is close kin to rev-vdW-DF2, so their agreement shows little, and RPBE has no dispersion, so it binds large fragments too weakly. A star marks what is adsorbed. Each fragment is alone in its cell on a clean face, where a film that grows is crowded and rough. Energies are electronic, with no zero-point energy unless they say so. The slab is Ta27Si60, with its lowest 45 atoms held, in a cell of 1.53 nm² by 25 Å, with a dipole correction. Its k-mesh is 2×2 shifted for structures and 3×3 shifted for energies, which are extrapolated from a Gaussian smearing of 0.2 eV. Each energy had a search for lower electronic states. rev-vdW-DF2's also tested for a magnet, and the other methods have spin only where it found one. Free molecules and solids were relaxed in rev-vdW-DF2 too, in cells and meshes of their own, and each method has one cutoff for them and the slab. Atoms count as bonded within 1.22 times the sum of their covalent radii plus 0.1 Å, and hollows of different stacking aren't told apart. Wavenumbers are with the slab held still, so by the reduced mass the stretch of a bond to one of its atoms is too low, by up to about half where that atom is much the lighter.", "search": "The learned potential PET-MAD relaxed 112 starts, which were made by docking it at random sites. It then tried 96 changes to the lowest. Another learned potential relaxed 144 more starts. DFT relaxed 5 of the proposed structures.", "known_errors": ["Against 9 binding energies of H, O and small molecules on Ru, Rh and Ir, derived from measurements, the mean absolute error was 0.33 eV (29% of the mean size) in rev-vdW-DF2, 0.49 (43%) in r²SCAN+rVV10, 0.33 (29%) in optB88-vdW and 0.29 (25%) in RPBE. In rev-vdW-DF2, all of them were too strong. RPBE's error is mostly that of NH₃ and two alkanes, which it binds too weakly or not at all. In rev-vdW-DF2, 7 differences between them of over 0.2 eV (0.61 on average) were 25% off, and 100% had the right sign. So rev-vdW-DF2 missed our pass mark (0.2 eV and 25%, with differences under 50% off and 85% right in sign). Trends between faces are barely tested. No measured case had a halogen, a precursor or a large ligand, or was on Mo or a compound.", "A random 75 early fragments were searched again, about three times as hard and from another seed. In rev-vdW-DF2 that found a state over 0.1 eV lower (3% of a mean formation energy) in 6 of them, by at most 0.8 eV. The larger ones among them had had about 50 to 65 starts on PET-MAD, where later ones have 112."], "first_starts_that_became_something_else_on_PET-MAD": {"cyclo[CCCCHCH]* + H*": 1}, "formation_energy_eV": {"reaction": "5 CH4(g) → cyclo[CCCHCHCH]* + 8.5 H2(g)", "rev-vdW-DF2": 5.38, "r²SCAN+rVV10": 5.97, "optB88-vdW": 5.4, "RPBE": 6.96, "range": "1.58 eV, 27% of their mean size (0.59 eV without RPBE)", "signs": "agree"}, "in_rev-vdW-DF2": {"bonded": "C to 1 Si and 1 Ta (×2); C to 1 Ta (×3)", "bonds_to_the_slab_Å": {"C1–Si(s)": [1.88], "C1–Ta(s)": [2.32], "C2–Si(s)": [1.87], "C2–Ta(s)": [2.29], "C3–Ta(s)": [2.43], "C5–Ta(s)": [2.54], "C7–Ta(s)": [2.46]}, "own_bonds_Å": {"C1–C2": 1.48, "C2–C3": 1.43, "C3–H4": 1.09, "C3–C5": 1.42, "C5–H6": 1.09, "C1–C7": 1.43, "C5–C7": 1.42, "C7–H8": 1.09}, "bader_charge_e": -1.84, "bader_charges_e": {"C1": -0.8, "C2": -0.84, "C3": -0.14, "H4": 0.07, "C5": -0.14, "H6": 0.07, "C7": -0.13, "H8": 0.07}, "work_function_eV": {"clean": 4.94, "with_it": 4.5}, "d_band_centre_of_the_bonded_atoms_when_clean_eV": 0.62, "largest_move_of_a_slab_atom_Å": 1.06, "wavenumbers_cm-1": "194 206 274 304 355 443 594 655 810 821 831 879 887 1021 1043 1103 1121 1181 1322 1366 1387 3106 3122 3126", "poses_and_their_eV_above_it_on_the_structures_mesh": [["C to 1 Si and 1 Ta (×2); C to 1 Ta (×3)", 0.0], ["C to 1 Si and 1 Ta (×2)", 0.05], ["C to 2 Si and 1 Ta; C to 1 Si and 1 Ta; C to 1 Si", 0.15], ["C to 1 Si and 1 Ta (×2)", 0.18], ["C to 1 Si and 1 Ta (×2); C to 1 Ta (×2); C to 1 Si", 0.31]], "structure_Å": "C1 0.00 0.00 1.04; C2 -1.39 0.49 1.14; C3 -1.32 1.83 1.67; H4 -2.17 2.47 1.87; C5 0.05 2.17 1.88; H6 0.41 3.08 2.36; C7 0.84 1.06 1.50; H8 1.93 1.02 1.54; Ta(s) -0.37 1.64 -0.56; Si(s) 0.64 -1.14 -0.31; Si(s) -2.84 0.05 0.04"}, "notes_on_the_results": {"doubts": ["It moves an atom of the slab by 1.06 Å, so it doesn't simply lie on the face as that was cut."]}, "run_times": ["a search for a fragment's poses with the learned potential PET-MAD (95 atoms): 730 s on 16 vCPUs (Intel Xeon).", "relaxations with a learned potential, and not DFT (95 atoms): 28 s on one shared H100.", "rev-vdW-DF2 relaxation of a slab, 6 runs (87 to 95 atoms): 36 to 2,205 s each on 16 vCPUs (AMD EPYC, Intel Xeon).", "rev-vdW-DF2 single point on a slab, with a search for lower electronic states, 4 runs (87 to 95 atoms): 24 to 799 s each on 16 vCPUs (AMD EPYC, Intel Xeon).", "r²SCAN+rVV10 single point on a slab, with a search for lower electronic states, 2 runs (87 to 95 atoms): 135 to 173 s each on 16 vCPUs (AMD EPYC).", "optB88-vdW single point on a slab, with a search for lower electronic states, 2 runs (87 to 95 atoms): 43 to 95 s each on 16 vCPUs (AMD EPYC, Intel Xeon).", "RPBE single point on a slab, with a search for lower electronic states, 2 runs (87 to 95 atoms): 48 to 74 s each on 16 vCPUs (AMD EPYC).", "rev-vdW-DF2 force constants of an adsorbate by finite differences in the DFT code, 2 runs (95 atoms): 562 to 727 s each on 16 vCPUs (AMD EPYC, Intel Xeon)."]}